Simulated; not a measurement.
{"material": "amorphous HfO₂", "defect": "O vacancy", "method": "These results are calculated by density functional theory, in the hybrid HSE06 unless a key names another functional. The film is modelled by 6 periodic cells, with no surface, which were chosen from 12 for a low energy and a wide gap. First the learned potential PET-MAD-S 1.6 quenched them from the melt at about 70 K/ps, with springs to keep hot anions from pairing. r²SCAN then aged each by keeping whichever of over 100 local disturbances lowered it, and r²SCAN+rVV10 relaxed it to zero stress. Plain r²SCAN then relaxed its atoms once more. Each site is a random O atom of a cell. The film only relaxes about the defect, and isn't melted or annealed with it. The search can move the defect by a bond or more, and to another place at each charge. Our plane-wave PAW DFT code relaxed each charge at fixed volume and spin, first in r²SCAN (500 eV) from distorted starts and from the neighbouring charges' structures, and then in HSE06 (450 eV) from the best of those, at Γ. Spin–orbit coupling and zero-point motion are left out. Charged cells have Kumagai and Oba's correction, and vertical levels that of Gake et al., both in our own code, with the film's dielectric constants from perturbation theory in r²SCAN, at Γ in one to three of its cells.", "known_error": "In our tests, mostly on vacancies, H and main-group guests in oxides and nitrides, a site's thermodynamic level in HSE06 moved by 0.05 eV in VASP at the same structures (root mean square), by 0.2 in a cell four times as large, and by 0.2 with 60% more starts, which moved a mean of six sites by 0.1. Most hardly moved, and a few by 1 eV or more. Those starts moved HSE06's vertical levels by 0.4 eV, and formation energies in both HSE06 and r²SCAN by 0.2, apart from two sites in Si₃N₄. Where we compared them, HSE06's gaps of such cells lay from about 1.5 eV under measured ones (SiO₂ and AlN) to about 1 over (Nb₂O₅), so whether a level near an edge is in a real film's gap isn't settled.", "check_against_measurements": "In HSE06, eleven vertical levels in amorphous oxides were 0.9 eV from measured absorption, photoemission and detrapping energies (root mean square), which misses our bar of 0.6, though an absorption also has the attraction that these leave out. The error in a change was 1.2 eV, against 2.1 for predicting none. HSE06's thermodynamic levels in two silicate glasses failed against redox potentials in melts: under 80% of pairs were in order, and changes were worse than predicting none. A melt compensates each charge and these cells don't, and the errors follow the defect's charge, by about 1 eV for each unit.", "definitions": "A level is the Fermi level at which two relaxed charges are equal in energy, whatever barrier lies between them. A vertical level keeps the atoms of its first charge, and has no attraction between electron and hole. Each method's edges are its own highest filled and lowest empty levels of the same cell with nothing added. They can be tail states, and they and the film's own traps can lie on the miscoordinated atoms that a fast quench leaves. U is the level at which a charge gains an electron less that at which it loses one. It is given only at sites where every carrier is on or beside the defect, so its mean needn't be the difference of the mean levels. A carrier counts as spread if under about half of it lies in a sphere of 15 atoms' volume. So small a cell can't hold a shallow, hydrogen-like state. A state with no unpaired electron is spin-restricted. Each method has its own state of each charge, which is the lowest that it found, except that one with a spread carrier has to be 0.7 eV lower to count, and one with a carrier trapped elsewhere 0.5 eV. Charges that weren't tried can be lower, as the film itself can trap further carriers. A bond is any contact within 0.45 Å of the covalent radii's sum that no third atom bridges at over 80°. Formation energies have the Fermi level at the method's own valence edge, and exchange atoms with O₂ molecules. They leave out what the glass itself gained, where undoing the defect shows a gain. That as first relaxed is of the vacancy where it was made, with no search.", "charges_tried": ["+2", "+1", "0", "−1", "−2"], "sites": 12, "levels": [{"charges": "+2/+1", "above_valence_edge_in_hse06_ev": {"mean": 4.46, "standard_deviation": 0.34, "sites": 12}, "below_conduction_edge_in_hse06_ev": {"mean": 1.15, "standard_deviation": 0.32, "sites": 12}, "above_valence_edge_by_site_in_hse06_ev": [5.15, 4.23, 4.63, 4.2, 4.65, 4.85, 4.28, 4.22, 3.97, 4.27, 4.72, 4.38], "above_valence_edge_where_all_carriers_are_on_or_beside_the_defect_in_hse06_ev": {"mean": 4.48, "standard_deviation": 0.35, "sites": 11}, "above_valence_edge_in_r2scan_ev": {"mean": 3.64, "standard_deviation": 0.33, "sites": 12}, "notes_on_hse06": ["At 1 of the 12 sites a carrier lies mainly on the film's atoms beyond the defect's first neighbours at charge +1, in a trap that the film has anyway or that the defect made, or the defect has moved."]}, {"charges": "+1/0", "above_valence_edge_in_hse06_ev": {"mean": 4.19, "standard_deviation": 0.27, "sites": 12}, "below_conduction_edge_in_hse06_ev": {"mean": 1.43, "standard_deviation": 0.29, "sites": 12}, "above_valence_edge_by_site_in_hse06_ev": [4.57, 3.98, 4.06, 4.05, 4.33, 4.25, 4.31, 3.89, 3.82, 4.54, 3.94, 4.52], "above_valence_edge_where_all_carriers_are_on_or_beside_the_defect_in_hse06_ev": {"mean": 4.21, "standard_deviation": 0.27, "sites": 11}, "above_valence_edge_in_r2scan_ev": {"mean": 3.43, "standard_deviation": 0.26, "sites": 12}, "notes_on_hse06": ["At 1 of the 12 sites a carrier lies mainly on the film's atoms beyond the defect's first neighbours at charge +1 and 0, in a trap that the film has anyway or that the defect made, or the defect has moved.", "At 1 of the 12 sites neither charge is the lowest anywhere in the gap."]}, {"charges": "0/−1", "above_valence_edge_in_hse06_ev": {"mean": 4.97, "standard_deviation": 0.27, "sites": 12}, "below_conduction_edge_in_hse06_ev": {"mean": 0.65, "standard_deviation": 0.22, "sites": 12}, "above_valence_edge_by_site_in_hse06_ev": [5.26, 4.53, 4.93, 5.08, 5.34, 4.54, 5.1, 4.65, 5.06, 4.88, 5.06, 5.16], "above_valence_edge_where_all_carriers_are_on_or_beside_the_defect_in_hse06_ev": {"mean": 5.01, "standard_deviation": 0.24, "sites": 11}, "above_valence_edge_in_r2scan_ev": {"mean": 4.11, "standard_deviation": 0.25, "sites": 12}, "notes_on_hse06": ["At 1 of the 12 sites a carrier lies mainly on the film's atoms beyond the defect's first neighbours at charge 0 and −1, in a trap that the film has anyway or that the defect made, or the defect has moved."]}, {"charges": "−1/−2", "above_valence_edge_in_hse06_ev": {"mean": 4.84, "standard_deviation": 0.39, "sites": 12}, "below_conduction_edge_in_hse06_ev": {"mean": 0.78, "standard_deviation": 0.4, "sites": 12}, "above_valence_edge_by_site_in_hse06_ev": [5.2, 5.12, 5.14, 5.32, 4.28, 4.9, 5.15, 4.37, 4.84, 4.5, 5.03, 4.22], "above_valence_edge_where_all_carriers_are_on_or_beside_the_defect_in_hse06_ev": {"mean": 4.94, "standard_deviation": 0.32, "sites": 9}, "above_valence_edge_in_r2scan_ev": {"mean": 4.05, "standard_deviation": 0.35, "sites": 12}, "notes_on_hse06": ["At 2 of the 12 sites a carrier lies mainly on the film's atoms beyond the defect's first neighbours at charge −2, in a trap that the film has anyway or that the defect made, or the defect has moved.", "At 1 of the 12 sites a carrier lies mainly on the film's atoms beyond the defect's first neighbours at charge −1 and −2, in a trap that the film has anyway or that the defect made, or the defect has moved."]}, {"charges": "+2/0", "above_valence_edge_in_hse06_ev": {"mean": 4.33, "standard_deviation": 0.26, "sites": 12}, "below_conduction_edge_in_hse06_ev": {"mean": 1.29, "standard_deviation": 0.26, "sites": 12}, "above_valence_edge_by_site_in_hse06_ev": [4.86, 4.1, 4.34, 4.13, 4.49, 4.55, 4.29, 4.06, 3.9, 4.41, 4.33, 4.45], "above_valence_edge_where_all_carriers_are_on_or_beside_the_defect_in_hse06_ev": {"mean": 4.35, "standard_deviation": 0.26, "sites": 11}, "above_valence_edge_in_r2scan_ev": {"mean": 3.53, "standard_deviation": 0.25, "sites": 12}, "notes_on_hse06": ["At 1 of the 12 sites a carrier lies mainly on the film's atoms beyond the defect's first neighbours at charge 0, in a trap that the film has anyway or that the defect made, or the defect has moved."]}, {"charges": "0/−2", "above_valence_edge_in_hse06_ev": {"mean": 4.9, "standard_deviation": 0.23, "sites": 12}, "below_conduction_edge_in_hse06_ev": {"mean": 0.71, "standard_deviation": 0.21, "sites": 12}, "above_valence_edge_by_site_in_hse06_ev": [5.23, 4.82, 5.04, 5.2, 4.81, 4.72, 5.12, 4.51, 4.95, 4.69, 5.05, 4.69], "above_valence_edge_where_all_carriers_are_on_or_beside_the_defect_in_hse06_ev": {"mean": 4.94, "standard_deviation": 0.25, "sites": 9}, "above_valence_edge_in_r2scan_ev": {"mean": 4.08, "standard_deviation": 0.2, "sites": 12}, "notes_on_hse06": ["At 2 of the 12 sites a carrier lies mainly on the film's atoms beyond the defect's first neighbours at charge −2, in a trap that the film has anyway or that the defect made, or the defect has moved.", "At 1 of the 12 sites a carrier lies mainly on the film's atoms beyond the defect's first neighbours at charge 0 and −2, in a trap that the film has anyway or that the defect made, or the defect has moved."]}, {"charges": "+2/−1", "above_valence_edge_in_hse06_ev": {"mean": 4.54, "standard_deviation": 0.22, "sites": 12}, "below_conduction_edge_in_hse06_ev": {"mean": 1.08, "standard_deviation": 0.2, "sites": 12}, "above_valence_edge_by_site_in_hse06_ev": [4.99, 4.24, 4.54, 4.44, 4.77, 4.55, 4.56, 4.26, 4.29, 4.56, 4.58, 4.69], "above_valence_edge_where_all_carriers_are_on_or_beside_the_defect_in_hse06_ev": {"mean": 4.57, "standard_deviation": 0.21, "sites": 11}, "above_valence_edge_in_r2scan_ev": {"mean": 3.73, "standard_deviation": 0.21, "sites": 12}, "notes_on_hse06": ["At 1 of the 12 sites a carrier lies mainly on the film's atoms beyond the defect's first neighbours at charge −1, in a trap that the film has anyway or that the defect made, or the defect has moved."]}], "vertical_levels": [{"from_charge": "+2", "to_charge": "+1", "above_valence_edge_in_hse06_ev": {"mean": 5.38, "standard_deviation": 0.12, "sites": 3}, "below_conduction_edge_in_hse06_ev": {"mean": 0.2, "standard_deviation": 0.12, "sites": 3}, "above_valence_edge_by_site_in_hse06_ev": [null, null, null, 5.49, null, null, 5.39, null, null, 5.25, null, null], "notes_on_hse06": ["At 9 of the 12 sites there is no value, as a carrier lay away from the defect, the orbital nearest the gap wasn't the defect's, the changed state wasn't found on it, or a calculation failed. The mean leaves such sites out."]}, {"from_charge": "+1", "to_charge": "+2", "above_valence_edge_in_hse06_ev": {"mean": 2.96, "standard_deviation": 0.53, "sites": 11}, "below_conduction_edge_in_hse06_ev": {"mean": 2.68, "standard_deviation": 0.55, "sites": 11}, "above_valence_edge_by_site_in_hse06_ev": [4.12, null, 3.06, 2.39, 3.24, 3.32, 3.03, 2.77, 2.22, 2.99, 2.35, 3.03], "notes_on_hse06": ["At 1 of the 12 sites there is no value, as a carrier lay away from the defect, the orbital nearest the gap wasn't the defect's, the changed state wasn't found on it, or a calculation failed. The mean leaves such sites out."]}, {"from_charge": "+1", "to_charge": "0", "above_valence_edge_in_hse06_ev": {"mean": 5.27, "standard_deviation": 0.22, "sites": 9}, "below_conduction_edge_in_hse06_ev": {"mean": 0.37, "standard_deviation": 0.24, "sites": 9}, "above_valence_edge_by_site_in_hse06_ev": [null, null, 5.48, 5.03, 5.47, null, 5.5, 5.16, 4.85, 5.29, 5.21, 5.41], "notes_on_hse06": ["At 3 of the 12 sites there is no value, as a carrier lay away from the defect, the orbital nearest the gap wasn't the defect's, the changed state wasn't found on it, or a calculation failed. The mean leaves such sites out."]}, {"from_charge": "0", "to_charge": "+1", "above_valence_edge_in_hse06_ev": {"mean": 2.86, "standard_deviation": 0.34, "sites": 11}, "below_conduction_edge_in_hse06_ev": {"mean": 2.77, "standard_deviation": 0.38, "sites": 11}, "above_valence_edge_by_site_in_hse06_ev": [3.12, null, 2.53, 2.89, 3.16, 2.38, 3.03, 2.78, 2.59, 3.57, 2.73, 2.68], "notes_on_hse06": ["At 1 of the 12 sites there is no value, as a carrier lay away from the defect, the orbital nearest the gap wasn't the defect's, the changed state wasn't found on it, or a calculation failed. The mean leaves such sites out."]}, {"from_charge": "0", "to_charge": "−1", "above_valence_edge_in_hse06_ev": {"mean": 5.72, "standard_deviation": 0.27, "sites": 4}, "below_conduction_edge_in_hse06_ev": {"mean": -0.04, "standard_deviation": 0.21, "sites": 4}, "above_valence_edge_by_site_in_hse06_ev": [null, null, 5.93, null, null, 5.34, null, null, 5.88, null, null, 5.74], "notes_on_hse06": ["At 8 of the 12 sites there is no value, as a carrier lay away from the defect, the orbital nearest the gap wasn't the defect's, the changed state wasn't found on it, or a calculation failed. The mean leaves such sites out.", "At 3 of the 12 sites it lies within the conduction band."]}, {"from_charge": "−1", "to_charge": "0", "above_valence_edge_in_hse06_ev": {"mean": 3.99, "standard_deviation": 0.28, "sites": 11}, "below_conduction_edge_in_hse06_ev": {"mean": 1.64, "standard_deviation": 0.27, "sites": 11}, "above_valence_edge_by_site_in_hse06_ev": [4.36, null, 3.74, 4.09, 4.15, 3.68, 3.81, 3.52, 4.1, 3.96, 4.04, 4.44], "notes_on_hse06": ["At 1 of the 12 sites there is no value, as a carrier lay away from the defect, the orbital nearest the gap wasn't the defect's, the changed state wasn't found on it, or a calculation failed. The mean leaves such sites out."]}, {"from_charge": "−1", "to_charge": "−2", "above_valence_edge_in_hse06_ev": {"mean": 5.66, "standard_deviation": 0.2, "sites": 6}, "below_conduction_edge_in_hse06_ev": {"mean": -0.02, "standard_deviation": 0.1, "sites": 6}, "above_valence_edge_by_site_in_hse06_ev": [null, null, 5.88, null, null, 5.63, null, 5.29, 5.72, 5.67, 5.76, null], "notes_on_hse06": ["At 6 of the 12 sites there is no value, as a carrier lay away from the defect, the orbital nearest the gap wasn't the defect's, the changed state wasn't found on it, or a calculation failed. The mean leaves such sites out.", "At 4 of the 12 sites it lies within the conduction band."]}, {"from_charge": "−2", "to_charge": "−1", "above_valence_edge_in_hse06_ev": {"mean": 4.12, "standard_deviation": 0.35, "sites": 9}, "below_conduction_edge_in_hse06_ev": {"mean": 1.51, "standard_deviation": 0.32, "sites": 9}, "above_valence_edge_by_site_in_hse06_ev": [4.32, null, 4.39, 4.61, null, 4.19, 4.16, 3.52, 3.97, 3.65, 4.27, null], "notes_on_hse06": ["At 3 of the 12 sites there is no value, as a carrier lay away from the defect, the orbital nearest the gap wasn't the defect's, the changed state wasn't found on it, or a calculation failed. The mean leaves such sites out."]}], "u_by_charge_in_hse06_ev": {"+1": {"mean": -0.28, "standard_deviation": 0.34, "sites": 11}, "0": {"mean": 0.8, "standard_deviation": 0.3, "sites": 11}, "−1": {"mean": -0.01, "standard_deviation": 0.25, "sites": 9}}, "neutral_formation_energy_as_first_relaxed_in_hse06_ev": {"mean": 6.23, "standard_deviation": 0.27, "sites": 12}, "neutral_formation_energy_as_first_relaxed_in_r2scan_ev": {"mean": 6.48, "standard_deviation": 0.28, "sites": 12}, "states_in_hse06": [{"charge": "+2", "sites_where_it_is_the_lowest_of_the_charges_tried_somewhere_in_the_gap": 12, "sites_by_unpaired_electrons": {"0": 12}, "formation_energy_in_hse06_ev": {"mean": -2.81, "standard_deviation": 0.63, "sites": 12}, "formation_energy_in_r2scan_ev": {"mean": -0.97, "standard_deviation": 0.62, "sites": 12}}, {"charge": "+1", "sites_by_where_its_carriers_lie": {"on or beside the defect": 11, "some trapped elsewhere in the film": 1}, "sites_where_it_is_the_lowest_of_the_charges_tried_somewhere_in_the_gap": 3, "sites_by_unpaired_electrons": {"1": 12}, "sites_by_element_with_most_spin": {"Hf": 12}, "formation_energy_in_hse06_ev": {"mean": 1.65, "standard_deviation": 0.48, "sites": 12}, "formation_energy_in_r2scan_ev": {"mean": 2.67, "standard_deviation": 0.45, "sites": 12}}, {"charge": "0", "sites_by_where_its_carriers_lie": {"on or beside the defect": 11, "some trapped elsewhere in the film": 1}, "sites_where_it_is_the_lowest_of_the_charges_tried_somewhere_in_the_gap": 11, "sites_by_unpaired_electrons": {"0": 12}, "formation_energy_in_hse06_ev": {"mean": 5.84, "standard_deviation": 0.45, "sites": 12}, "formation_energy_in_r2scan_ev": {"mean": 6.1, "standard_deviation": 0.41, "sites": 12}}, {"charge": "−1", "sites_by_where_its_carriers_lie": {"on or beside the defect": 11, "some trapped elsewhere in the film": 1}, "sites_where_it_is_the_lowest_of_the_charges_tried_somewhere_in_the_gap": 5, "sites_by_unpaired_electrons": {"1": 12}, "sites_by_element_with_most_spin": {"Hf": 12}, "formation_energy_in_hse06_ev": {"mean": 10.8, "standard_deviation": 0.62, "sites": 12}, "formation_energy_in_r2scan_ev": {"mean": 10.21, "standard_deviation": 0.58, "sites": 12}}, {"charge": "−2", "sites_by_where_its_carriers_lie": {"on or beside the defect": 9, "some trapped elsewhere in the film": 3}, "sites_where_it_is_the_lowest_of_the_charges_tried_somewhere_in_the_gap": 12, "sites_by_unpaired_electrons": {"0": 12}, "formation_energy_in_hse06_ev": {"mean": 15.64, "standard_deviation": 0.71, "sites": 12}, "formation_energy_in_r2scan_ev": {"mean": 14.26, "standard_deviation": 0.64, "sites": 12}}], "film": {"cells": 6, "atoms_in_a_cell": {"Hf": 36, "O": 72}, "atoms_of_all_its_cells_by_number_of_bonds_in_r2scan": {"Hf": {"5": 4, "6": 77, "7": 113, "8": 20, "9": 2}, "O": {"2": 9, "3": 265, "4": 152, "5": 6}}, "density_in_r2scan_rvv10_g_per_cm3": 9.64, "static_dielectric_constant_in_r2scan": 19.14, "electronic_dielectric_constant_in_r2scan": 4.52, "gap_in_hse06_ev": 5.62, "gap_in_r2scan_ev": 4.49, "cells_found_to_trap_one_hole_stably_with_nothing_added_in_hse06": "6 of 6", "level_of_that_hole_above_valence_edge_in_hse06_ev": {"mean": 1.0, "standard_deviation": 0.14, "sites": 6}, "cells_found_to_trap_one_electron_stably_with_nothing_added_in_hse06": "5 of 5", "level_of_that_electron_above_valence_edge_in_hse06_ev": {"mean": 5.04, "standard_deviation": 0.13, "sites": 5}}, "run_times": ["a batch of r²SCAN relaxations in our DFT code, 374 runs (107 to 108 atoms): 16 to 2,333 s each on 16 vCPUs (AMD EPYC, Intel Xeon).", "a batch of HSE06 relaxations in our DFT code, 82 runs (2 to 108 atoms): 22 to 1,184 s each on 16 vCPUs (AMD EPYC).", "a batch of HSE06 single points in our DFT code, 11 runs (107 atoms): 301 to 604 s each on 16 vCPUs (AMD EPYC)."]}